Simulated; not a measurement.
{"formula": "Ca4As3", "space_group": "Pbam", "property": "doping limits", "method": {"name": "r²SCAN+rVV10 supercells of the charged native defects, at one k-point, corrected for their size, and set against HSE06's band edges", "program": "VASP 6.6.1, with our DFT code for the band edges and the permittivity, and pydefect 0.10.1 for the correction", "known_error": "Where two crystals' limits differed by 0.75 eV or more, the one with the lower value had reached the higher measured carrier density in 26 of 26 p-type pairs, mostly against three oxides, and 36 of 47 n-type ones, and in wide gaps the limits can be too hopeful by 0.7 eV or more."}, "notes": ["A limit is the Fermi level at which the first of these native defects costs nothing, and says nothing of whether a dopant dissolves or is shallow."], "caution": "The crystal's structure or ground state is in some doubt; see the notes after the results.", "structure": {"cell": {"a": 11.48, "b": 12.018, "c": 10.346}, "sites": [["Ca", "4e", 0, 0, 0.1852], ["Ca", "4g", 0.1014, 0.2929, 0], ["Ca", "4g", 0.2261, 0.5766, 0], ["Ca", "4h", 0.1247, 0.1365, 0.5], ["Ca", "8i", 0.0938, 0.7357, 0.2725], ["Ca", "8i", 0.1762, 0.4338, 0.3235], ["As", "4f", 0, 0.5, 0.1218], ["As", "4g", 0.1394, 0.8571, 0], ["As", "4h", 0.0388, 0.5975, 0.5], ["As", "4h", 0.1354, 0.8864, 0.5], ["As", "8i", 0.1631, 0.1763, 0.2335]], "relaxed_in": "r²SCAN+rVV10", "starting_structure": "a measured one from the Crystallography Open Database"}, "values": {"host_band_gap_eV": 1.13, "p_type_limit_above_valence_band_eV": null, "n_type_limit_below_conduction_band_eV": -0.48, "growth_for_these_limits": "the best for each doping"}, "ground_state": {"method": "r²SCAN+rVV10", "program": "our DFT code", "energy_above_hull_meV_per_atom": 0, "magnetic_order": "none"}, "notes_on_the_results": {"notes": ["The limits are from vacancies of Ca and As; the vacancy of a whole As₂ group; interstitial Ca and As; the antisites Ca on As and As on Ca. Of the sites of Ca and As, only three each were calculated. Net charges are in brackets, with any spin. The elements' usual charges are no guide here, so each is taken with its electrons paired at growing charges of both signs, up to one that is too great for it, and beyond 4 only as far as its ions' full charges lead. One that involves only Ca keeps its usual charge, though. Unpaired electrons are tried where one of those states has a level for them. A listed state needn't be the defect's stable one anywhere in the gap, and at a high charge may include carriers that the host traps beside it. A defect that rebuilds its bonds in a way that wasn't calculated may cost less, which would make a limit too hopeful. No group was calculated as an interstitial. The supercell has 56 atoms, and its images lie 10.3 Å apart. There, at one mean-value k-point, away from Γ, VASP relaxed 136 defect structures with PBEsol, and then, with r²SCAN+rVV10, each defect's best at each charge that it held. A relaxation stops, often at its first step in the second functional, once it is predicted to gain under 4 meV more in the first or 8 meV in the second, and that gain is counted. One that runs out of steps may have up to 50 meV left. The size correction (after Kumagai and Oba) uses a static permittivity of 18 to 24 by axis.", "Aligned by the mean electrostatic potential, HSE06's valence-band top lies 0.19 eV below r²SCAN+rVV10's, and its conduction-band bottom 0.18 eV above r²SCAN+rVV10's, whose gap is 0.75 eV with the supercell's settings. The chemical potentials are bounded by the crystal's competing phases, calculated in our DFT code with r²SCAN+rVV10 at 0 K. Any lower form of its own formula is ignored.", "p-type limit: not settled, since the whole cell rearranged around interstitial Ca (2+), one form of Ca on As (5+) and one form of As on Ca (3+), which might pin first. The structures that did settle put it at −0.15 eV or more, counted from the valence-band top into the gap. Only with the Fermi level at that value would the As vacancy (3+) cost nothing. This is with chemical potentials, counted from the elements at 0 K, of −1.84 eV for Ca and −0.77 eV for As, in equilibrium with solid Ca₅As₄ (structure by analogy). The limit depends on how stable solid Ca₅As₄ really is, for which only a predicted structure was used.", "In that growth, with the Fermi level at the valence-band top, the formation energies, in the order in which the donors would pin it, are 0.44 eV for the As vacancy (3+), 0.60 eV for interstitial As (3+), 0.74 eV for interstitial Ca (3+, spin 1/2), 0.89 eV for the As₂ vacancy (2+), 2.25 eV for the As₂ vacancy (5+, spin 1/2), 0.92 eV for interstitial As (2+, spin 1/2), 2.38 eV for Ca on As (5+), 1.46 eV for As on Ca (3+), 1.54 eV for the As₂ vacancy (3+, spin 1/2), 1.03 eV for the As vacancy (2+, spin 1/2), 3.19 eV for the As₂ vacancy (6+), 2.18 eV for Ca on As (4+, spin 1/2), 2.27 eV for the As₂ vacancy (4+), 1.39 eV for As on Ca (2+, spin 1/2), 2.56 eV for Ca on As (3+), 1.07 eV for interstitial As (+), 1.31 eV for the As vacancy (+), 2.67 eV for Ca on As (2+, spin 1/2), 1.43 eV for As on Ca (+) and 3.73 eV for Ca on As (+, spin 1). Where a defect costs more at a greater charge, by these energies it never takes that charge with the Fermi level in the gap. Around the As vacancy (3+), its 8 nearest Ca (at first 3.03 to 3.52 Å away) move by 0.2 to 0.5 Å outwards.", "n-type limit: −0.48 eV, counted from the conduction-band bottom into the gap, and so inside the band. Only with the Fermi level there would the Ca vacancy (2−) cost nothing. This is in the growth that favours n-type doping most, with chemical potentials, counted from the elements at 0 K, of −1.37 eV for Ca and −1.40 eV for As, in equilibrium with solid Ca₃As₂ from our own calculations. The limit depends on how stable solid Ca₃As₂ really is, for which only a predicted structure was used.", "In that growth, with the Fermi level at the conduction-band bottom, the formation energies, in the order in which the acceptors would pin it, are 0.97 eV for the Ca vacancy (2−), 2.74 eV for interstitial As (3−), 2.88 eV for As on Ca (3−), 3.34 eV for the As vacancy (3−), 2.28 eV for interstitial As (2−, spin 1/2), 2.32 eV for the As₂ vacancy (2−, spin 1), 2.76 eV for the As vacancy (2−, spin 1/2), 1.46 eV for interstitial As (−), 1.48 eV for the As vacancy (−), 3.22 eV for As on Ca (2−, spin 1/2), 5.91 eV for Ca on As (3−, spin 1), 2.38 eV for As on Ca (−), 5.25 eV for Ca on As (2−, spin 3/2) and 5.56 eV for Ca on As (−). Where a defect costs more at a greater charge, by these energies it never takes that charge with the Fermi level in the gap. Around the Ca vacancy (2−), its 6 nearest As (at first 2.91 to 3.41 Å away) move by up to 0.3 Å outwards, and its nearest Ca (at first 3.47 Å away) moves about 0.2 Å inwards.", "The As₂ vacancy (−), As on Ca (5−) and As on Ca (4−) are left out, since each doesn't hold that charge here, and gives electrons to the conduction band or to distant atoms. Whether a defect holds a charge was tested only in PBEsol or r²SCAN, so a state that is left out might be held with the Fermi level between r²SCAN's band edge and HSE06's. The n-type limit lies beyond r²SCAN's own band edge, so such a state could pin the Fermi level sooner. One of the runs for Ca on As (2+, spin 1/2) gave no usable energy, so a cheaper form may have been missed. A hole or an electron in a wide orbital that is made of a band's own states is taken to move with that band's edge from r²SCAN to HSE06. The formation energies above include that change, which is 0.19 eV for interstitial Ca (3+, spin 1/2), 0.37 eV for Ca on As (+, spin 1), 0.18 eV for Ca on As (2+, spin 1/2), 0.74 eV for the As vacancy (3−), 0.37 eV for the As vacancy (2−, spin 1/2), 0.37 eV for the As₂ vacancy (2−, spin 1), 0.37 eV for interstitial As (3−), 0.18 eV for interstitial As (2−, spin 1/2), 0.74 eV for Ca on As (−), 0.74 eV for Ca on As (3−, spin 1) and 0.37 eV for Ca on As (2−, spin 3/2).", "The remaining notes are on the crystal's structure and ground state.", "An estimate puts this formula's other structure higher. It rests on a stored DFT result in ABINIT's r²SCAN, shifted by a fit to the scale of our DFT code's r²SCAN+rVV10. Only the shift depends on a structure that a learned potential relaxed.", "At its size, the gap in r²SCAN+rVV10 is typically 20 to 40% too narrow, by our tests, and can be under half the real one."]}, "run_times": {"this_property": ["Our DFT code, r²SCAN single point (56 atoms, 8 k-points): 45 s on 4 vCPUs (AMD EPYC).", "Our DFT code, r²SCAN single point (56 atoms, 36 k-points): 40 s on 16 vCPUs (AMD EPYC).", "Our DFT code, r²SCAN single point with band energies, 2 runs (56 atoms, 3×3×3 k-mesh): 30 s (bands at 8 k-points) and 70 s (bands at 42 k-points) on 16 vCPUs (AMD EPYC).", "Our DFT code, r²SCAN single point with band energies (56 atoms, 3×3×3 k-mesh, bands at 4 k-points): 80 s on 4 vCPUs (Intel Xeon 6975P-C).", "Our DFT code, HSE06 single point with band energies (56 atoms, 4 k-points, bands at 1 k-point): 35 min on 32 vCPUs (Intel Xeon).", "Our DFT code, r²SCAN DFPT Γ-point phonons, permittivity and Born charges with their ground state (56 atoms, 3×3×3 k-mesh, further k-points of its own for the field's response): 28 s on one H100 GPU.", "pydefect, finite-size charge corrections, 174 runs: 2 to 5 s each on 4 vCPUs, summing to 7.3 min.", "Its runs, timed or not, include those on the perfect crystal, and any on an element, but not those behind its hull of competing phases."]}}